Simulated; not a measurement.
{"property": "cleavage", "host": "Ni3Si", "host_structure": "L1₂", "plane": "(1 1 1)", "series": ["The cleavage of L1₂ Ni3Si", "The cleavage of L1₂ crystals on (1 1 1)"], "definition": "The work of separation is the energy to part the crystal at a cut, per unit area, and so is the sum of the two new faces' energies. The rigid one moves the two sides apart with no atom relaxed, and the traction is its slope with the opening. The cut is the one with the lowest relaxed work that was found in the plane's own cell, and the lowest work also counts any wider cell that was searched. Griffith's toughness is the stress intensity at which a sharp mode-I crack on this plane releases the lowest work, by anisotropic elasticity in plane strain. It is given as a range over the directions of the crack's front. It leaves out lattice trapping and plastic flow, so a ductile metal's real toughness is far higher. The z axis is the plane's normal, so a slab's upper face is (1 1 1).", "method": "r²SCAN in VASP 6.6.1 (a patched build), on 32 atoms that are 16.0 Å thick, in a cell of 4.90 × 4.90 Å at 60°, with about 12.5 Å of vacuum once they're apart. The learned potential PET-MAD ranked 4 cuts of the plane's own cell, and searched the lowest for other forms, in 38 relaxations from shakes and bursts of heat. It searched 1 doubled cell likewise, for reconstructions and stepped cuts, in 129 more. r²SCAN then relaxed the starts that are listed, and every value and structure here is DFT's. No atom was added or removed, and a reconstruction of a longer period would be missed. Proposed forms in which a layer peels off were left out, since in a metastable crystal they begin another phase. So were clean faces on which the search's heat or hard shakes had put an atom on another element's site, or sunk one metal below another, which takes diffusion. The slab's middle, with 8 of its atoms, was held as in the crystal. The rest was relaxed on 36 k-points, and the energy is on 100 k-points, with Methfessel–Paxton smearing of 0.2 eV and, where its faces differ, a dipole correction. A relaxation had that only if the slab has a gap and its two vacuum levels differ by over 1 eV. The closed cell has the same points in the plane, and its cut was opened by lengthening its third vector, with fewer points along that as it opens, which can move the curve's tail by up to 3% of the work. All values are from plane waves to 600 eV and the PAW datasets Ni_sv_GW and Si. Stresses were corrected for the basis's Pulay stress. Moments, parallel on each face, were tried on any d elements among the atoms that lose bonds. A magnetic state is given if it's over 4 meV lower, so where moments are just setting in, a traction can be too high by a few per cent of the peak. PBEsol, RPBE and r²SCAN+rVV10 repeated the key energies, and the traction at r²SCAN's peak, as single points on its structures, strained to their own lattices, but for r²SCAN+rVV10, which is on r²SCAN's. The other functionals had the starting moments of r²SCAN's magnetic states, and tried no others. Bader's charges are from critic2. Neighbours are listed out to 2.99 Å, or to 1.22 times the nearest one's distance if that is more, and gaps are those on the k-mesh. There is no spin–orbit coupling, zero-point motion or temperature.", "known_errors": "The main method missed its check against published measurements, most of them taken from abstracts or at second hand: Griffith's toughness was off by 64% (1.3 MPa√m) at the median of 12 measured planes of metallic crystals, and too low in 9, as plastic flow adds to the real one, and the order was right in 60% of the pairs whose measurements differ by over 30%. The plane of lowest toughness was one that is seen to cleave most readily in 36 of 47 crystals. In a sample of planes, a finer k-mesh or a thicker slab moved the work by under 1%, but by 3% where a face reconstructs deeply. Single points in a second code, our DFT code, on the same structures gave most works within 2%, and all within about 4%. With dispersion a slab still attracts its images: twice the vacuum raised such functionals' works by up to 0.013 J/m², which is 3% of a layered crystal's. A harder search of the wider cells was then added wherever a wider form competes, except in metallic elements, but such a plane may have a still lower one. The traction is that of the cut of the lowest rigid work, and on the learned potential another cut's peak is over 10% lower in 4% of planes.", "doubts": ["Some of these results are doubtful; see the notes after them."], "rigid_work_of_separation_J_per_m2": {"r2SCAN": 4.31, "PBEsol": 4.59, "RPBE": 3.44, "r2SCAN+rVV10": 4.98}, "relaxed_work_of_separation_J_per_m2": {"r2SCAN": 4.29, "PBEsol": 4.57, "RPBE": 3.42, "r2SCAN+rVV10": 4.95}, "agreement_on_the_lowest_work": "The methods span 1.53 J/m², or 36% of their mean size.", "peak_traction_GPa": {"r2SCAN": 33.2, "PBEsol": 34.1, "RPBE": 27.5, "r2SCAN+rVV10": 35.2}, "agreement_on_the_traction": "The methods span 7.7 GPa, or 24% of their mean size.", "opening_at_the_peak_r2SCAN_ang": 0.45, "Griffith_toughness_r2SCAN_MPa_sqrt_m": [1.22, 1.23], "stiffness_along_the_normal_r2SCAN_GPa": 446, "cut": {"bonds_broken_in_the_cell": "6 Ni–Si of 2.45 Å, 6 Ni–Ni of 2.45 Å", "outermost_atoms": "3 Ni + 1 Si on both faces", "gap_between_its_atomic_planes_ang": 2.0, "bonds_broken_per_nm2": 57.8, "rigid_work_per_broken_bond_r2SCAN_eV": 0.47}, "perfect_crystal_r2SCAN": {"space_group": "Pm-3m (221)", "conventional_cell_to_which_the_indices_refer": {"a_ang": 3.463}, "atoms": [{"element": "Ni", "neighbours_ang": "4 Si at 2.448, 8 Ni at 2.448", "bader_charge_e": -0.17}, {"element": "Si", "neighbours_ang": "12 Ni at 2.448", "bader_charge_e": 0.5}]}, "rigid_opening_r2SCAN": {"columns": ["opening_ang", "energy_J_per_m2", "traction_GPa", "largest_moment_muB"], "rows": ["0 | 0.0 | 0.3 | –", "0.15 | 0.175 | 20.5 | –", "0.3 | 0.574 | 30.8 | –", "0.45 | 1.056 | 33.2 | 0.11", "0.6 | 1.541 | 31.3 | 0.1", "0.8 | 2.127 | 26.7 | –", "1.05 | 2.719 | 20.8 | –", "1.4 | 3.312 | 13.9 | –", "1.9 | 3.831 | 7.36 | –", "2.6 | 4.136 | 2.38 | 0.27", "3.6 | 4.264 | 0.26 | 0.29", "apart | 4.306 | – | 0.29"]}, "starts_on_the_coarser_mesh_r2SCAN": [{"start": "the rigid cut", "work_J_per_m2": 4.34}, {"start": "a trial of moments", "work_J_per_m2": 4.29, "ended": "as the one given"}, {"start": "a shake of the best", "work_J_per_m2": 4.29}], "relaxed_slab_r2SCAN": {"work_function_eV": 5.04, "moment_muB_per_cell": 3.51, "outermost_atoms_of_either_face": [{"element": "Si", "depth_ang": 0.0, "moved_outwards_ang": -0.01, "moved_sideways_ang": 0.0, "neighbours_ang": "9 Ni at 2.449", "bader_charge_e": 0.27, "moment_muB": -0.01}, {"element": "Ni", "depth_ang": 0.02, "moved_outwards_ang": -0.02, "moved_sideways_ang": 0.01, "neighbours_ang": "1 Si at 2.407, 4 Ni at 2.431, 2 Si at 2.448, 2 Ni at 2.471", "bader_charge_e": -0.13, "moment_muB": 0.26}, {"element": "Si", "depth_ang": 1.98, "moved_outwards_ang": 0.02, "moved_sideways_ang": 0.0, "neighbours_ang": "3 Ni at 2.407, 9 Ni at 2.451", "bader_charge_e": 0.55, "moment_muB": 0.0}, {"element": "Ni", "depth_ang": 2.0, "moved_outwards_ang": -0.01, "moved_sideways_ang": 0.0, "neighbours_ang": "6 Ni at 2.440, 4 Si at 2.449, 2 Ni at 2.455", "bader_charge_e": -0.15, "moment_muB": 0.17}], "structure": {"cell_ang": [[4.897, 0.0, 0.0], [2.448, 4.241, 0.0], [0.0, 0.0, 26.5]], "atoms_ang": ["Ni 1.235 -0.713 6.274", "Ni 0.000 1.426 6.274", "Ni -1.235 -0.713 6.274", "Si 2.448 1.414 6.256", "Ni 3.676 0.705 8.254", "Ni 2.448 2.831 8.254", "Ni 1.221 0.705 8.254", "Si 4.897 2.827 8.231", "Ni 6.119 2.122 10.243", "Ni 4.897 4.238 10.243", "Ni 3.675 2.122 10.243", "Si 7.345 4.241 10.258", "Ni 8.569 3.534 12.247", "Ni 7.345 5.654 12.247", "Ni 6.121 3.534 12.247", "Si 9.793 5.654 12.247", "Ni 11.018 4.947 14.246", "Ni 9.793 7.068 14.246", "Ni 8.569 4.947 14.246", "Si 12.242 7.068 14.246", "Ni 13.468 6.360 16.251", "Ni 12.242 8.484 16.251", "Ni 11.015 6.360 16.251", "Si 14.690 8.481 16.236", "Ni 15.911 7.776 18.239", "Ni 14.690 9.891 18.239", "Ni 13.469 7.776 18.239", "Si 17.139 9.895 18.263", "Ni 18.352 9.195 20.219", "Ni 17.139 11.296 20.219", "Ni 15.925 9.195 20.219", "Si 19.587 11.309 20.238"]}}, "notes_on_the_results": {"doubts": ["From either of two starts, a single point for PBEsol's value kept under half the moments of the state that it repeats, so it may be another magnetic state's.", "From either of two starts, a single point for RPBE's value kept under half the moments of the state that it repeats, so it may be another magnetic state's.", "r²SCAN gave the host's atoms at the faces moments of up to 0.29 μB, though the crystal isn't a magnet. It tends to overstate metals' magnetism."]}, "run_times": ["r²SCAN relaxation of the crystal, in VASP (4 atoms): 298 s on 16 vCPUs (AMD EPYC).", "a search of cuts and their faces on the learned potential PET-MAD (32 atoms): 221 s on 16 vCPUs (AMD EPYC).", "r²SCAN relaxation of a slab, in VASP, 4 runs (32 atoms): 1,550 to 8,676 s each on 32 vCPUs (AMD EPYC, Intel Xeon).", "r²SCAN relaxation of a slab, from a shake, in VASP (32 atoms): 6,149 s on 32 vCPUs (AMD EPYC).", "r²SCAN single point of the closed cell, in VASP (32 atoms): 1,531 s on 32 vCPUs (AMD EPYC).", "r²SCAN single point of a slab, in VASP, 3 runs (32 atoms): 2,084 to 3,985 s each on 32 vCPUs (AMD EPYC, Intel Xeon).", "r²SCAN single point of a partly opened cut, in VASP, 10 runs (32 atoms): 1,068 to 7,372 s each on 32 vCPUs (AMD EPYC, Intel Xeon).", "PBEsol relaxation of the crystal, in VASP (4 atoms): 33 s on 16 vCPUs (AMD EPYC).", "PBEsol single point of the closed cell, in VASP (32 atoms): 1,169 s on 32 vCPUs (AMD EPYC).", "PBEsol single point of a slab, in VASP, 4 runs (32 atoms): 1,305 to 4,404 s each on 32 vCPUs (AMD EPYC, Intel Xeon).", "PBEsol single point of a partly opened cut, in VASP, 2 runs (32 atoms): 926 to 1,632 s each on 32 vCPUs (AMD EPYC, Intel Xeon).", "RPBE relaxation of the crystal, in VASP (4 atoms): 37 s on 16 vCPUs (AMD EPYC).", "RPBE single point of the closed cell, in VASP (32 atoms): 588 s on 32 vCPUs (AMD EPYC).", "RPBE single point of a slab, in VASP, 4 runs (32 atoms): 1,475 to 3,164 s each on 32 vCPUs (AMD EPYC, Intel Xeon).", "RPBE single point of a partly opened cut, in VASP, 2 runs (32 atoms): 1,841 to 2,569 s each on 32 vCPUs (AMD EPYC).", "r²SCAN+rVV10 single point of the closed cell, in VASP (32 atoms): 1,270 s on 32 vCPUs (AMD EPYC).", "r²SCAN+rVV10 single point of a slab, in VASP, 3 runs (32 atoms): 1,858 to 3,677 s each on 32 vCPUs (AMD EPYC).", "r²SCAN+rVV10 single point of a partly opened cut, in VASP (32 atoms): 2,861 s on 32 vCPUs (AMD EPYC).", "a search of faces in a wider cell on the learned potential PET-MAD (64 atoms): 735 s on 16 vCPUs (AMD EPYC).", "r²SCAN phonons and stiffness of the unstrained crystal, in VASP (32 atoms): 4,963 s on 32 vCPUs (AMD EPYC)."]}